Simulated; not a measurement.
{"formula": "La3SnO6", "space_group": "R-3", "property": "band gap", "method": {"name": "HSE06, without phonons or spin–orbit coupling, but for the values that name the coupling", "program": "dft", "known_error": "In our tests on 31 oxides and halides of Zn, Cd, Ga, In, Ge, Sn or Sb, HSE06's gap was nearly always narrower than the measured one, by 0.55 eV on average."}, "notes": ["HSE06's band edges were sought on its k-mesh, at points where the ground state's bands lie at or near their edges, and where its own levels pointed to a narrower gap. So a place that symmetry doesn't fix is usually taken from those bands, and is only rough.", "The change that spin–orbit coupling makes to the gap is from HSE06 made self-consistent with it.", "Coordinates of k are in the reciprocal axes of the conventional cell."], "values": {"band_gap_eV": 3.31, "gap_type": "indirect", "valence_top_at": "zone-boundary point k = (0, 1, 0.5)", "conduction_bottom_at": "near k = (0.03, 0.01, 0.44)", "least_direct_gap_eV": 3.42, "least_direct_gap_at": "zone-boundary point k = (0, 1, 0.5)", "band_gap_with_spin_orbit_eV": 3.29, "least_direct_gap_with_spin_orbit_eV": 3.41}, "structure": {"cell": {"a": 10.299, "c": 11.44}, "sites": [["La", "18f", 0.0394, 0.2662, 0.203], ["Sn", "3a", 0, 0, 0], ["Sn", "3b", 0, 0, 0.5], ["O", "18f", 0.0274, 0.1756, 0.8899], ["O", "18f", 0.0363, 0.2359, 0.4068]], "relaxed_in": "r²SCAN", "starting_structure": "a calculated one from the Alexandria database"}, "ground_state": {"method": "r²SCAN", "program": "dft", "energy_above_hull_meV_per_atom": 104, "band_gap_eV": 2.57, "band_gap_with_spin_orbit_eV": 2.56, "magnetic_order": "none"}, "run_times": {"this_property": ["HSE06 single point with band energies, 2 runs (20 atoms, bands at 2 k-points): 28 s (3×3×3 k-mesh) and 31 s (32 k-points) on 16 vCPUs (AMD EPYC).", "HSE06+SOC single point with band energies (20 atoms, 3×3×3 k-mesh, bands at 2 k-points): 3.6 min on 16 vCPUs (AMD EPYC).", "Together these used 73 vCPU-minutes."]}}